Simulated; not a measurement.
{"formula": "CrAl5", "space_group": "R-3c", "property": "Bader charges", "method": {"name": "r²SCAN, with Bader's analysis of the density", "program": "our DFT code", "known_error": "In our tests on over 100 crystals, our DFT code's and VASP's mean charges of an element differed by 0.01 e in the median, and by about 0.3 e at most, in perchlorates, where our DFT code's match a calculation with all the electrons."}, "notes": ["Sites are numbered by element in the order of the structure's list, and are given only where an element's atoms differ by 0.05 e or more.", "A Bader charge is not an oxidation state: in a salt it's usually smaller, and in an alloy it also counts how the atoms share the space.", "Our own script averages the atoms' charges, and gives any maximum of the density on a bond between two like atoms of a non-metal or metalloid to those atoms.", "Electrons between the atoms, as in an electride, count as an atom's unless the density has a maximum there.", "The remaining notes are on the crystal's structure and ground state.", "r²SCAN puts the magnetic metals Cr, Fe and Co too low in energy beside many of their compounds, so one that has been made can seem unstable, most of all where that element is among its competing phases.", "r²SCAN can give a metal moments that are too large, or that the real one lacks, and can choose the wrong order."], "values": {"mean_charges_e": {"Cr": -0.34, "Al": 0.07}, "charges_of_unlike_sites_e": {"Al1": 0.33, "Al2": -0.11}, "mean_basin_volumes_Å3": {"Cr": 15.7, "Al": 14.6}}, "structure": {"cell": {"a": 4.834, "c": 26.26}, "sites": [["Cr", "6b", 0, 0, 0], ["Al", "12c", 0, 0, 0.1684], ["Al", "18e", 0.3435, 0, 0.25]], "relaxed_in": "r²SCAN", "starting_structure": "a guess, made by putting other elements into another crystal's structure, and relaxing or resizing it with learned potentials"}, "ground_state": {"method": "r²SCAN", "program": "our DFT code", "energy_above_hull_meV_per_atom": 50, "magnetic_order": "antiferromagnetic"}, "run_times": {"this_property": ["Our DFT code, r²SCAN single point with Bader charges (12 atoms, 500 k-points, spin-polarised): 20 s on 16 vCPUs (AMD EPYC)."]}}